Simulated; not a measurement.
{"formula": "Na4PaO5", "space_group": "I4/m", "property": "optical response and colour of a metal", "method": {"name": "r²SCAN", "program": "dft", "known_error": "In our tests on 21 metals, its reflectance near 633 nm missed the measured one by 4 percentage points in the median, but by 19 to 28 in copper, TiN and AuAl₂, and in an earlier test by 38 in VN."}, "notes": ["The spectrum is that of independent particles, without local fields or spin–orbit coupling. The free electrons' damping isn't calculated, but taken as 0.1 eV. The transitions between bands are smeared by 0.1 eV, and their lifetimes, which would smooth peaks and dips, are left out.", "A reflectance is a flat surface's at normal incidence, and the colour is that of its mirror reflection in daylight. They and ε are means over polarisations. The film is free-standing and has that mean ε, and the sunlight is AM1.5G. The sphere is far smaller than the wavelength, and a value for a range is a mean over photon energy.", "These are the figures of the magnetic order that is given, and can change much with that order. The plasma energy and colour can be far off if the moments are false. Correlation, which makes the electrons of a narrow f band heavier, is left out, so the real plasma energies are probably lower. r²SCAN misplaces the f levels of Pa, so the transitions from or to them are unreliable.", "The lowest plasmon is taken as the first energy at which ε₁ rises through zero with an ε₂ under 2, or under 5 if that zero is sharp. The strongest peak of energy loss can lie far higher. Over 8 eV ε₁ often grazes zero, so the plasmon can be many eV wide, and another zero could have counted. Its energy hasn't been tested against measurement.", "The remaining notes are on the crystal's structure and ground state.", "Few compounds of Pa have been made, so a missing competing phase is likelier than usual.", "Without a U, r²SCAN can turn an insulating oxide or halide with moments into a metal.", "r²SCAN can give a metal moments that are too large, or that the real one lacks, and can choose the wrong order."], "caution": "The crystal's structure or ground state is in some doubt; see the notes after the results.", "values": {"unscreened_plasma_energy_of_free_electrons_eV": 1.09, "polarisation_of_plasmon_and_onset": "none, as they are those of the mean ε", "lowest_plasmon_eV": 10.67, "interband_onset_eV": null, "reflectance_percent": {"450 nm": 12, "550 nm": 14, "633 nm": 13, "650 nm": 13}, "permittivity_at_633_nm": {"ε1": 3.6, "ε2": 1.9}, "interband_ε2": {"0.5 eV": 1.3, "0.75 eV": 3.3, "1 eV": 0.38, "1.25 eV": 0.85, "1.5 eV": 1.7, "2 eV": 1.9, "3 eV": 1.4, "5 eV": 1.7}, "colour_CIELAB": {"L*": 44, "a*": -1, "b*": 3, "C*": 3}, "sunlight_absorbed_by_an_opaque_piece_percent": 87, "daylight_through_a_10_nm_film_percent": 78, "width_of_hyperbolic_range_eV": 0.0, "absorption_of_a_small_sphere_in_water_um2_per_um3": {"400 to 700 nm": 12, "700 to 1350 nm": 3.3}, "mean_interband_ε2_from_800_to_2500_nm": 1.6}, "structure": {"cell": {"a": 7.523, "c": 4.681}, "sites": [["Na", "8h", 0.1939, 0.4066, 0], ["Pa", "2a", 0, 0, 0], ["O", "2b", 0, 0, 0.5], ["O", "8h", 0.0829, 0.7349, 0]], "relaxed_in": "r²SCAN", "starting_structure": "a calculated one from the Alexandria database"}, "ground_state": {"method": "r²SCAN", "program": "dft", "energy_above_hull_meV_per_atom": 40, "magnetic_order": "ferromagnetic"}, "notes_on_the_results": {"notes": ["The mean ε₁ first rises through zero at 0.50 eV, but with an ε₂ of 2.2 that is too damped to count as a plasmon. With such a loss a zero counts only if its width is under a fifth of its energy, and this one's width is 0.13 eV, which depends on the assumed damping. The lowest zero that is sharp, or has little loss, is the plasmon at 10.67 eV. By axis, the lowest plasmons are: none under 8 eV (a zero at 0.50 eV is too damped) across c and 0.80 eV (a zero at 0.48 eV is too damped) along c.", "Up to 8 eV, the mean ε₂ of the transitions between bands has local peaks of 3.8 at 0.7 eV, 2.6 at 2.2 eV, 2.1 at 5.2 eV and 4.1 at 7.5 eV. It is already over 1 at 0.3 eV, the lowest energy that is looked at, so no onset is given. But it falls under 1 higher up. Counting only energies below 5 eV, it stays there longest from 3.21 eV, and that stretch ends at 4.92 eV. A clear window, in which it stays under 1 just above the plasmon, is looked for only where the plasmon lies under 5 eV.", "At 633 nm, depending on the polarisation, it reflects 16% across c and 6% along c, a contrast of 10 points.", "Between 0.5 and 5 eV, a small sphere of it in water absorbs with its most prominent peak at 2.96 eV, where its cross-section for each volume is 18 μm² per μm³ and ε is 1.2 + 2.3i for the polarisation that absorbs most. The sphere's plasmon needs ε₁ near −3.5 and a small ε₂.", "From 0.65 eV to 0.79 eV, ε₁ is negative for one polarisation and positive for another. But to count as hyperbolic it has to be larger in size than ε₂ in both, and no such range is 0.05 eV wide. Within that stretch it comes nearest at 0.72 eV, where ε is 1.3 + 4.8i across c and −0.45 + 2.4i along c.", "The remaining notes are on the crystal's structure and ground state.", "Spin–orbit coupling takes the ground state's density of states at the Fermi level from 0.51 to 0.24 per eV per atom. So large a change may come from a sharp peak, and is then unreliable."]}, "run_times": {"this_property": ["r²SCAN single point with independent-particle optics (10 atoms, 768 k-points, 54 empty bands, k·p interpolation between the k-points, spin-polarised): 9.6 min on 16 vCPUs (Intel Xeon)."]}}